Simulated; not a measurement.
{"formula": "K2TiSi6O15", "space_group": "P-1", "property": "Seebeck coefficient against doping and temperature", "of": {"carriers": "electrons"}, "method": {"name": "Boltzmann equation at a constant relaxation time, on HSE06's bands with spin–orbit coupling, as our own script fitted them to its levels and r²SCAN's", "program": "The DFT code and BoltzTraP2 26.3.1", "known_error": "In our only tests with gaps over 1 eV in r²SCAN, on three oxides and TiCoSb, whose gaps reach 2.2 eV, it fell short of all 14 measured coefficients, typically by a third."}, "notes": ["BoltzTraP2 interpolated the bands from 76 k-points that symmetry leaves distinct, and misses further points near the edges by about 1 meV.", "Each mass is that of one parabolic band with as many electrons and the same conductivity or Seebeck coefficient.", "The values without an axis are for grains of all orientations side by side. In so low a symmetry the axes are the conductivity's principal ones, which are found anew at each doping and temperature.", "While one sign of carrier conducts, the coefficient depends on how the relaxation time changes with energy, and not on its length. The second set of values has scattering in proportion to the density of states, which in doped crystals missed measurements by more, nearly always falling short, and sometimes had the wrong sign.", "Doping only moves the Fermi level in the static crystal's bands, which is crude at 10²¹ per cm³. Phonon drag and polarons are left out, and whether the crystal can be so doped or so heated isn't calculated.", "The remaining notes are on the crystal's structure and ground state.", "In a wide-gap oxide of Ti, V, Nb, Ta, Mo or W, the gap in r²SCAN is typically 0 to 15% below the measured edge of absorption, by our tests."], "caution": "Some of these results are doubtful; see the notes after them.", "values": {"net_doping_per_cm3": [1e+18, 1e+19, 1e+20, 1e+21], "seebeck_coefficient_microvolt_per_K": {"300 K": [-748, -550, -351, -149], "600 K": [-798, -600, -401, -201], "900 K": [-821, -623, -424, -224]}, "seebeck_coefficient_with_scattering_by_density_of_states_microvolt_per_K": {"300 K": [-717, -519, -320, -122], "600 K": [-782, -583, -385, -186], "900 K": [-812, -614, -415, -216]}, "seebeck_coefficient_by_axis_microvolt_per_K": {"best conducting": {"300 K": [-746, -547, -348, -142], "600 K": [-780, -582, -383, -180], "900 K": [-801, -603, -404, -202]}, "second": {"300 K": [-735, -537, -338, -141], "600 K": [-815, -616, -418, -227], "900 K": [-855, -656, -458, -261]}, "third": {"300 K": [-846, -648, -452, -277], "600 K": [-883, -685, -486, -277], "900 K": [-856, -657, -458, -250]}}, "conductivity_over_relaxation_time_1e18_per_ohm_m_s": {"300 K": [0.00083, 0.0082, 0.081, 0.67], "600 K": [0.00039, 0.0039, 0.039, 0.35], "900 K": [0.00026, 0.0026, 0.026, 0.24]}, "conductivity_over_relaxation_time_by_axis_1e18_per_ohm_m_s": {"best conducting": {"300 K": [0.0019, 0.019, 0.18, 1.5], "600 K": [0.00081, 0.0081, 0.08, 0.7], "900 K": [0.00049, 0.0049, 0.048, 0.43]}, "second": {"300 K": [0.0005, 0.005, 0.049, 0.37], "600 K": [0.00024, 0.0024, 0.024, 0.21], "900 K": [0.00018, 0.0018, 0.018, 0.17]}, "third": {"300 K": [0.00011, 0.0011, 0.011, 0.1], "600 K": [0.00013, 0.0013, 0.013, 0.12], "900 K": [0.00011, 0.0011, 0.011, 0.1]}}, "fermi_level_above_the_conduction_band_bottom_eV": {"300 K": [-0.19, -0.13, -0.07, 0.0], "600 K": [-0.42, -0.31, -0.19, -0.06], "900 K": [-0.67, -0.49, -0.31, -0.13]}, "conductivity_mass_in_electron_masses": {"300 K": [34, 34, 35, 42], "600 K": [72, 72, 73, 81], "900 K": [110, 110, 110, 120]}, "seebeck_mass_in_electron_masses": {"300 K": [7.2, 7.2, 7.1, 6.1], "600 K": [5.3, 5.3, 5.2, 4.8], "900 K": [4.2, 4.2, 4.2, 3.9]}, "highest_power_factor_over_relaxation_time_1e10_W_per_m_K2_s": {"300 K": 1.7, "600 K": 1.4, "900 K": 1.2}, "doping_at_that_power_factor_per_cm3": {"300 K": 6e+20, "600 K": 1e+21, "900 K": 1e+21}, "seebeck_coefficient_at_that_power_factor_microvolt_per_K": {"300 K": -197, "600 K": -201, "900 K": -224}, "gap_of_these_bands_eV": 5.27}, "structure": {"cell": {"a": 6.917, "b": 7.28, "c": 7.494, "alpha": 99.28, "beta": 105.72, "gamma": 112.92}, "sites": [["K", "2i", 0.288, 0.7152, 0.8166], ["Ti", "1a", 0, 0, 0], ["Si", "2i", 0.1482, 0.8334, 0.3711], ["Si", "2i", 0.3049, 0.1899, 0.7444], ["Si", "2i", 0.3128, 0.495, 0.3124], ["O", "1h", 0.5, 0.5, 0.5], ["O", "2i", 0.116, 0.2613, 0.6453], ["O", "2i", 0.1152, 0.2685, 0.1906], ["O", "2i", 0.1724, 0.9116, 0.1888], ["O", "2i", 0.2053, 0.6394, 0.3917], ["O", "2i", 0.2644, 0.105, 0.9211], ["O", "2i", 0.3036, 0.0124, 0.5803], ["O", "2i", 0.448, 0.6067, 0.1798]], "relaxed_in": "r²SCAN", "starting_structure": "a measured one from the Crystallography Open Database"}, "ground_state": {"method": "r²SCAN", "program": "dft", "energy_above_hull_meV_per_atom": 0, "magnetic_order": "none"}, "notes_on_the_results": {"notes": ["The electrons are so heavy that they may hop rather than move in bands, which the calculation assumes.", "The bands are r²SCAN's, corrected by a fit to HSE06's own levels at 40 k-points. Near the edges the fit misses a point that is left out of it by about 1 meV, on average.", "The bands have a gap of 5.27 eV, against a gap of 3.90 eV in r²SCAN with spin–orbit coupling.", "Within 0.3 eV of their bottom, the conduction bands have minima at the zone-boundary point k = (0, 0.5, −0.5) (one valley), at the zone-boundary point k = (0.5, −0.5, 0) (one valley, 0.09 eV higher) and at Γ (one valley, 0.17 eV higher). Here k is in the reciprocal axes of the conventional cell. Valleys with a barrier of under 15 meV between them count as one.", "The highest power factor is sought among the dopings of 10¹⁷ to 10²¹ per cm³ that give the coefficient the carriers' own sign, and leave the Fermi level within 0.5 eV of the gap. At 600 and 900 K it is still rising at one of those limits."]}, "run_times": {"this_property": ["r²SCAN+SOC single point with band energies, 3 runs (24 atoms, 36 k-points): from 27 s (bands at 10 k-points) to 68 s (bands at 76 k-points) on 16 vCPUs (Intel Xeon), summing to 2.2 min.", "Gaussian-process model of a hybrid's correction to the bands, 3 runs: 1 to 2 s each on 4 vCPUs (AMD EPYC), summing to 4 s.", "HSE06+SOC single point with band energies, 3 runs (24 atoms, 18 k-points, light settings): from 83 s (bands at 9 k-points) to 2.1 min (bands at 12 k-points) on 32 vCPUs (Intel Xeon), summing to 4.9 min.", "BoltzTraP2, band interpolation and Boltzmann transport (24 atoms, 13 bands, 76 irreducible k-points): 4 s on 4 vCPUs (AMD EPYC).", "BoltzTraP2, band interpolation and search for valleys (24 atoms, 13 bands, 76 irreducible k-points): 2 s on 4 vCPUs (AMD EPYC).", "Together these used 3.2 vCPU-hours."]}}